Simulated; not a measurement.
{"formula": "Ta5Ge3", "space_group": "I4/mcm", "property": "relaxed structure and ground state", "method": {"name": "revPBE", "program": "dft", "in_general": "The crystal is relaxed with density functional theory in a plane-wave PAW code, using revPBE, a GGA functional, with spin. DFT starts from a learned potential's guess (PET-MAD or PET-OMat) where that lies near the starting structure, and from the starting structure too where the guess goes far. A few collinear magnetic orders are tried wherever a moment survives, and the relaxation keeps the starting symmetry unless such an order lowers it. All this is at 0 K, for perfectly ordered crystals, without zero-point energy, spin–orbit coupling, a Hubbard U or long-range dispersion forces."}, "structure": {"cell": {"a": 6.69, "c": 12.153}, "sites": [["Ta", "4c", 0, 0, 0], ["Ta", "16l", 0.1602, 0.6602, 0.1544], ["Ge", "4a", 0, 0, 0.25], ["Ge", "8h", 0.3632, 0.8632, 0]], "relaxed_in": "revPBE", "starting_structure": "a calculated one from the Materials Project", "before_relaxation": {"space_group": "I4/mcm", "cell": {"a": 6.635, "c": 12.017}, "sites": [["Ta", "4c", 0, 0, 0], ["Ta", "16l", 0.1608, 0.6608, 0.1538], ["Ge", "4a", 0, 0, 0.25], ["Ge", "8h", 0.3641, 0.8641, 0]]}}, "values": {"volume_Å3_per_atom": 17.0, "density_g_per_cm3": 13.71, "formation_energy_eV_per_atom": -0.344, "band_gap_eV": 0.0, "magnetic_order": "none"}, "notes_on_the_results": {"notes": ["Relaxed Ta₅Ge₃: space group I4/mcm, 16 atoms in the primitive cell, 17.00 Å³ per atom, 13.71 g/cm³", "Neighbours: Ta1 has 6 Ge (4 at 2.60 and 2 at 3.04 Å) and 8 Ta at 3.14 Å. Ta2 has 5 Ge (1 at 2.69, 2 at 2.74 and 2 at 2.77 Å) and 10 Ta (6 at 2.88 to 3.16 and 4 at 3.55 Å). Ge1 has 10 Ta (8 at 2.77 and 2 at 3.04 Å). Ge2 has 1 Ge at 2.59 Å and 8 Ta (2 at 2.60, 2 at 2.69 and 4 at 2.74 Å).", "Formation energy: −0.344 eV per atom, from bcc Ta (space group Im-3m) and Ge (space group Fd-3m).", "Magnetism: no moments. No lower state came from starting with parallel spins.", "Band gap (revPBE): none, so it is a metal. The density of states at the Fermi level, averaged over about 0.1 eV, is 0.42 per eV per atom."]}, "run_times": {"this_calculation": ["revPBE single point, 5 runs (16 atoms): from 12 s (147 k-points, spin-polarised, light settings) to 33 s (392 k-points) on 4 vCPUs (AMD EPYC), summing to 1.7 min.", "revPBE relaxation (16 atoms, 144 k-points, 6 steps): 37 s on 4 vCPUs (AMD EPYC).", "revPBE single point with band energies (16 atoms, 200 k-points, bands at 90 k-points): 14 s on 16 vCPUs (Intel Xeon).", "Together these used 13 vCPU-minutes."]}}